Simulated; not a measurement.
{"formula": "CuAsTe", "space_group": "C2/m", "property": "relaxed structure and formation energy", "method": {"name": "r²SCAN", "program": "dft", "known_error": "On compounds other than oxides and halides in our tests, it missed measured formation enthalpies by 0.06 eV per atom and volumes by 1.6% on average. Its competing phases and elements may have used any of our builds. Put on one zero, their energies agreed within 0.13 meV per atom in nine of ten, but about one magnetic run in fifty ended in another state."}, "notes": ["The values with spin–orbit coupling rest on a further run, with no atom moved. All the others leave it out.", "The hull is built from a list of measured and predicted phases of these elements, in the same method. Most of those were relaxed by a learned potential and then loosely by DFT, which in a few left the potential's cell as it was.", "In our tests the cohesive energies of 22 transition metals missed by 0.4 eV per atom on average, and a compound carries its elements' errors in proportion.", "The states at the Fermi level are averaged over about 0.1 eV.", "The formation energy is relative to fcc Cu, black As (not its usual form) and trigonal Te."], "values": {"formation_energy_eV_per_atom": 0.037, "energy_above_hull_meV_per_atom": 103, "cohesive_energy_eV_per_atom": 2.97, "band_gap_eV": 0.0, "states_at_fermi_level_per_eV_per_atom": 0.34, "unenhanced_sommerfeld_coefficient_mJ_per_K2_per_mol_of_atoms": 0.8, "density_g_per_cm3": 6.05, "volume_Å3_per_atom": 24.36, "magnetic_order": "none", "formation_energy_with_spin_orbit_eV_per_atom": 0.038, "band_gap_with_spin_orbit_eV": 0.0, "states_at_fermi_level_with_spin_orbit_per_eV_per_atom": 0.35, "dimensions_of_bonding": 3, "is_polar": false, "nearest_neighbours_Å": {"Cu–As": 2.39, "Cu–Te": 2.56}, "neighbours": {"Cu": "2 As at 2.39 Å and 4 Te (2 at 2.56 and 2 at 3.12 Å)", "As": "2 Cu at 2.39 Å and 2 As at 2.51 and 2.58 Å", "Te": "4 Cu (2 at 2.56 and 2 at 3.12 Å, the nearest two 103° apart) and 2 Te at 3.11 Å"}, "shortest_distances_of_other_pairs_Å": {"Cu–Cu": 3.86}, "lowest_mixture_of_other_formulas": [{"formula": "CuTe", "space_group": "C2/m", "share_of_atoms": 0.667, "formation_energy_eV_per_atom": -0.091, "structure_is_from": "our own calculations"}, {"formula": "As", "share_of_atoms": 0.333}], "energy_above_that_mixture_meV_per_atom": 98}, "structure": {"cell": {"a": 6.012, "b": 12.913, "c": 3.99, "beta": 109.35}, "sites": [["Cu", "4g", 0, 0.1562, 0], ["As", "4i", 0.1392, 0, 0.8136], ["Te", "4h", 0, 0.2802, 0.5]], "relaxed_in": "r²SCAN", "before_relaxation": {"source": "a calculated one from the Alexandria database", "space_group": "C2/m", "cell": {"a": 6.166, "b": 13.296, "c": 4.04, "beta": 117.87}, "sites": [["Cu", "4g", 0, 0.1555, 0], ["As", "4i", 0.1476, 0, 0.8502], ["Te", "4h", 0, 0.2785, 0.5]]}}, "notes_on_the_results": {"notes": ["DFT reaches this structure both by itself and after a learned potential has taken the relaxation's first steps. No distortion of lower symmetry was looked for, except any that an order of spins or orbitals brings, so the crystal may be unstable against one.", "Through its 2 As and 4 Te, Cu shares edges with 5 Cu, and corners with 4 Cu (Cu–Te–Cu 103 to 149°).", "The crystal lies 103 meV per atom above another structure of this formula, one from the Materials Project in space group Pnma. That structure has a formation energy of −0.065 eV per atom and 24.7 Å³ per atom, and is listed with 12 atoms in its primitive cell. On its own mesh of k-points, that structure's gap is zero in r²SCAN.", "The CuTe in the mixture lies 12 meV per atom below a measured form, which is in space group Pmmn (COD 1526237).", "No lower state came from starting with parallel spins."]}, "run_times": {"relaxation_and_ground_state": ["The learned potential PET-MAD, first guess at the structure, which DFT may not use (6 atoms): 12 s on 4 vCPUs (AMD EPYC).", "r²SCAN single point, 6 runs (6 atoms): from 10 s (63 k-points, spin-polarised) to 29 s (648 k-points) on 4 vCPUs (AMD EPYC), summing to 96 s.", "r²SCAN relaxation, 3 runs (6 atoms, 280 k-points): from 8 s (2 steps) to 40 s (10 steps) on 16 vCPUs (AMD EPYC), summing to 61 s.", "r²SCAN relaxation (6 atoms, 105 k-points, 6 steps): 17 s on 4 vCPUs (AMD EPYC).", "r²SCAN single point with band energies (6 atoms, 375 k-points, bands at 438 k-points): 12 s on 16 vCPUs (AMD EPYC).", "r²SCAN single point with density of states (6 atoms, 160 k-points, 1,280-point k-mesh for the density of states): 9 s on 16 vCPUs (AMD EPYC).", "r²SCAN+SOC single point with density of states (6 atoms, 160 k-points, 1,280-point k-mesh for the density of states): 30 s on 16 vCPUs (AMD EPYC).", "Together these used 38 vCPU-minutes."]}}